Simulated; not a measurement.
{"formula": "Hf2Fe2Ir2GaAl", "space_group": "P-4m2", "property": "magnetic ground state among collinear orders", "method": {"name": "r²SCAN", "program": "dft", "known_error": "On insulators without a U in our tests, it told rightly whether a magnet has a net moment or is an antiferromagnet in 124 of 135, missed measured ordered moments by 0.4 μB on average, and gave an order to 9 of 22 that really have none. Its competing phases and elements may have used any of our builds. Put on one zero, their energies agreed within 0.13 meV per atom in nine of ten, but about one magnetic run in fifty ended in another state."}, "notes": ["The values leave out spin–orbit coupling.", "r²SCAN puts the magnetic metals Cr, Fe and Co too low in energy beside many of their compounds, so one that has been made can seem unstable, most of all where that element is among its competing phases.", "In an intermetallic compound, boride, carbide or silicide of a transition metal, the gap in r²SCAN can be too wide as well as too narrow."], "values": {"magnetic_order": "none", "kind_of_order_is_decided_in_this_method": true, "net_moment_μB_per_formula_unit": 0.0}, "structure": {"cell": {"a": 4.347, "c": 6.148}, "sites": [["Hf", "1a", 0, 0, 0], ["Hf", "1c", 0.5, 0.5, 0.5], ["Fe", "2g", 0, 0.5, 0.2509], ["Ir", "2g", 0, 0.5, 0.7474], ["Ga", "1b", 0.5, 0.5, 0], ["Al", "1d", 0, 0, 0.5]], "relaxed_in": "r²SCAN", "starting_structure": "a calculated one from the Open Quantum Materials Database"}, "ground_state": {"method": "r²SCAN", "program": "dft", "energy_above_hull_meV_per_atom": 103}, "notes_on_the_results": {"notes": ["This is the lowest state found from six collinear starts. With the two compared states relaxed and with the full k-points, this state lies 145 meV per Fe below parallel spins. Of the final runs with clear moments, the lowest is antiferromagnetic, with moments of up to 2.4 μB, and lies 17.7 meV per Fe above the ground state."]}}